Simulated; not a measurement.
{"formula": "SrBiBS4", "space_group": "C2/m", "property": "lattice thermal conductivity", "of": {"temperature_K": 300}, "method": {"name": "harmonic phonons by finite displacements in r²SCAN+rVV10", "program": "Our DFT code for the forces and phonopy 4.13 for the interpolation, with our own scripts for the force constants and sums", "known_error": "In our tests of r²SCAN, 11 of 136 crystals with a measured structure had an imaginary mode, and in 7 crystals whose lowest mode was at 20i to 73i cm⁻¹, VASP's lay within 9 cm⁻¹ of it."}, "notes": ["Wavevectors q are in the reciprocal axes of the conventional cell.", "The vibrations are calculated without spin–orbit coupling, which can shift them with such heavy atoms.", "The remaining notes are on the crystal's structure and ground state.", "Without spin–orbit coupling, the gap in r²SCAN+rVV10 of a compound of Pb, Bi or Po can be far wider than the real one, as it is in PbTe and Bi₂Te₃.", "With spin–orbit coupling a gap in r²SCAN+rVV10 is usually too narrow, so it needn't be nearer the real one than the gap without."], "caution": "Some of these results are doubtful; see the notes after them.", "values": {"conductivity_W_per_m_K": null}, "structure": {"cell": {"a": 14.269, "b": 6.168, "c": 7.489, "beta": 102.11}, "sites": [["Sr", "4i", 0.1836, 0, 0.1862], ["Bi", "4i", 0.4605, 0, 0.2421], ["B", "4i", 0.1058, 0, 0.6533], ["S", "4i", 0.0343, 0, 0.8241], ["S", "4i", 0.3383, 0, 0.9432], ["S", "8j", 0.1411, 0.2518, 0.5661]], "relaxed_in": "r²SCAN+rVV10", "starting_structure": "a calculated one, made by putting other elements into a structure from the Materials Project or the Crystallography Open Database and relaxing it with the learned potential PET-OMat"}, "ground_state": {"method": "r²SCAN+rVV10", "program": "our DFT code", "energy_above_hull_meV_per_atom": 19, "magnetic_order": "none"}, "notes_on_the_results": {"notes": ["No conductivity was calculated, since the Boltzmann equation needs every phonon to be real.", "There are imaginary modes at 4 of the 6 wavevectors that were calculated. The lowest calculated mode is 39i cm⁻¹ at q = (1, 0, 1/2). It has 63% of its kinetic energy on S, 24% on Sr and 10% on Bi, and moves the atoms mostly along b. S moves furthest. So the crystal would distort at 0 K, unless zero-point motion prevents it. Heat can make such a structure stable, which harmonic phonons can't show."]}, "run_times": {"this_property": ["Our DFT code, r²SCAN+rVV10 single point, 108 runs: from 9 s (14 atoms, 120 k-points) to 35 s (28 atoms, 60 k-points) on 16 vCPUs (AMD EPYC), summing to 43 min.", "Our DFT code, r²SCAN DFPT permittivity and Born charges with their ground state (14 atoms, 50 k-points, further k-points of its own for the field's response): 57 s on 16 vCPUs (AMD EPYC).", "phonopy, phonon spectrum and thermal properties from given force constants (14 atoms): 11 s on 4 vCPUs (Intel Xeon).", "phonopy, phonon density of states from given force constants (14 atoms): 5 s on 4 vCPUs (Intel Xeon).", "Together these used 12 vCPU-hours."]}}